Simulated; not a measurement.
{"formula": "BAs", "space_group": "F-43m", "property": "point defect", "of": {"defect": "C on As's site"}, "method": {"name": "HSE06 supercell at one k-point, with the atoms relaxed from where r²SCAN left them after a search in PBEsol, and corrected for its size, with r²SCAN's changes of energy in a larger supercell of 128 atoms", "program": "VASP 6.6.1, with our DFT code for the band gap and the permittivities, and pydefect 0.10.1 for the correction", "known_error": "Only two deep acceptors' levels were checked, which were 0.06 and 0.13 eV deeper than measured; those tests had no larger supercell and no relaxation in the hybrid."}, "notes": ["Charges from +1 to −1 were calculated, in a supercell of 54 atoms whose images lie 10.1 Å apart. There, at one mean-value k-point, away from Γ, VASP relaxed six defect structures with PBEsol, and then, with r²SCAN, the best at each charge that the defect held. A relaxation stops, often at its first step in the second functional, once it is predicted to gain under 4 meV more in the first or 8 meV in the second, and that gain is counted. One that runs out of steps may have up to 50 meV left. The size correction (after Kumagai and Oba) uses a static permittivity of 9.4.", "Only the nearest neighbours are listed, so longer bonds may be left out.", "A shallow level's depth isn't the hybrid's own, since the model takes its mass and permittivity from the study in r²SCAN.", "The remaining notes are on the crystal's structure and ground state.", "The gap in r²SCAN is typically 20 to 30% too narrow, by our tests."], "caution": "Some of these results are doubtful; see the notes after them.", "values": {"host_band_gap_eV": 1.83, "stable_charges": [0, -1], "transition_levels": [{"charges": "0/-1", "above_valence_band_eV": 0.07, "below_conduction_band_eV": 1.76, "kind": "shallow acceptor"}]}, "structure": {"cell": {"a": 4.784}, "sites": [["B", "4a", 0, 0, 0], ["As", "4c", 0.25, 0.25, 0.25]], "relaxed_in": "r²SCAN", "starting_structure": "a measured one from the Crystallography Open Database"}, "ground_state": {"method": "r²SCAN", "program": "our DFT code", "energy_above_hull_meV_per_atom": 19, "magnetic_order": "none"}, "notes_on_the_results": {"notes": ["VASP then relaxed the perfect cell and two of the defect's structures in HSE06, on the same lattice. The perfect cell's atoms hardly moved. The valence-band top is the perfect cell's highest level, moved by r²SCAN's step from its k-point to the true top, and the gap of 1.8 eV is HSE06's by our DFT code.", "With r²SCAN, VASP also relaxed the states that are stable or nearly so in a larger supercell, of 128 atoms whose images lie 13.5 Å apart, and corrected them likewise. That changed their energies by −0.19 eV at −1. HSE06 wasn't run in that cell, and its energies at those charges are given the same changes.", "As the Fermi level rises through the gap, the defect's charge goes from 0 to −1. (0/−1) is shallow: no deeper state of its hole was found, and a hydrogen-like model with a calculated band mass of 0.47 free-electron masses binds it by roughly 0.074 eV. No positive state was found to be stable in the gap.", "Counting from the valence-band top, the study from r²SCAN's energies, in the same gap, has (0/−1) shallow, about 0.074 eV from the valence-band top by a hydrogen-like model.", "At a charge of −1, it has 4 B at 1.73 Å, where As had 4 B at 2.07 Å.", "In HSE06 some of the charge is in a band at a charge of 0, so that state is left out.", "The defect's own relaxation in HSE06 gained 0.00 eV at −1.", "These further numbers aren't settled. A state at a charge of 0 isn't counted, since some of the charge is in a band. If it is counted, then by HSE06's own states, at 0 and −1, (0/−1) lies 0.03 eV above the valence-band top. The energy of so spread a hole depends on the cell. At its one k-point, the perfect crystal's highest filled level lies 0.30 eV below the valence-band top, and the hole gains up to 0.18 eV by exchange with itself."]}, "run_times": {"this_property": ["Our DFT code, r²SCAN single point (2 atoms, 7×7×7 k-mesh): 3 s on 4 vCPUs (AMD EPYC).", "Our DFT code, HSE06 single point with band energies (2 atoms, 8×8×8 k-mesh, bands at 2 k-points): 8 s on 16 vCPUs (AMD EPYC).", "Our DFT code, r²SCAN single point with band energies (2 atoms, 9×9×9 k-mesh, bands at 4 k-points): 4 s on 4 vCPUs (AMD EPYC).", "Our DFT code, r²SCAN DFPT Γ-point phonons, permittivity and Born charges with their ground state (2 atoms, 7×7×7 k-mesh, 7×7×7 k-mesh for the density and further k-points of its own for the field's response): 9 s on 4 vCPUs (AMD EPYC).", "pydefect, finite-size charge corrections, 7 runs: 2 to 3 s each on 4 vCPUs, summing to 16 s.", "Its runs, timed or not, include those on the perfect crystal, and the semilocal search for the defect's structures."]}}